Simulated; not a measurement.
{"formula": "Y3Cu3Sb4", "space_group": "I-43d", "property": "Mössbauer parameters", "of": {"nucleus": "121Sb"}, "method": {"name": "r²SCAN", "program": "dft", "known_error": "In our tests its isomer shifts missed 16 measured ones by 0.5 mm/s on average, and its quadrupole couplings missed 83 measured ones of various elements, three of them Sb's, by 10% in the median."}, "notes": ["The parameters are for atoms at rest. Velocities are for the γ ray of 37.13 keV. The coupling is eQVzz, for the ground level's tabulated quadrupole moment Q of −543 mb (Stone, IAEA, INDC(NDS)-0833, 2021).", "The isomer shift is against InSb, from the density at the nucleus by a straight line that is fitted to the measured shifts of 16 sites. In our tests that line put InSb itself at +0.47 mm/s, and not at zero. How well it ranks similar crystals hasn't been tested.", "Spin–orbit coupling is left out, which can move the gradients at and beside Sb. In our tests it moved some heavy elements' by next to nothing, and Bi's in Bi₂Se₃ by over half."], "caution": "The crystal's structure or ground state is in some doubt; see the notes after the results.", "values": {"sites": {"Sb": {"isomer_shift_mm_per_s": 1.21, "quadrupole_coupling_mm_per_s": 7.29, "Vzz_1e21_V_per_m2": -16.6, "asymmetry": 0, "Vzz_axis": "along ⟨111⟩"}}}, "structure": {"cell": {"a": 9.569}, "sites": [["Y", "12a", 0.375, 0, 0.25], ["Cu", "12b", 0.875, 0, 0.25], ["Sb", "16c", 0.0782, 0.0782, 0.0782]], "relaxed_in": "r²SCAN", "starting_structure": "a calculated one from the Materials Project"}, "ground_state": {"method": "r²SCAN", "program": "dft", "energy_above_hull_meV_per_atom": 8, "magnetic_order": "none"}, "notes_on_the_results": {"notes": ["By Löwdin's projections, Sb's valence shell holds 1.59 s and 3.92 p electrons, of which the p orbital along the axis of Vzz holds 1.39 electrons, and the two across it 1.26 each on average. These counts move charge from anions to cations, so they compare only between sites with like neighbours, and to about 0.03 electron. In our tests an imbalance of under 0.2 electron followed the gradient poorly. In a few test crystals an s electron was worth about −19 mm/s of shift, and a p electron +1.", "The remaining notes are on the crystal's structure and ground state.", "In r²SCAN, a gap as narrow as this crystal's is often half the real one, or less."]}, "run_times": {"this_property": ["r²SCAN single point with electric field gradients (20 atoms, 5×5×5 k-mesh): 24 s on 4 vCPUs (AMD EPYC).", "r²SCAN single point (20 atoms, 5×5×5 k-mesh): 45 s on 4 vCPUs (AMD EPYC).", "Together these used 4.6 vCPU-minutes."]}}